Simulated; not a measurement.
{"formula": "Si19Te8", "space_group": "R3c", "property": "spin–orbit splittings at the band edges", "method": {"name": "r²SCAN with spin–orbit coupling", "program": "dft", "known_error": "In our tests on 11 semiconductors with no atom heavier than tellurium, r²SCAN's split-off energies were typically 5% under the measured ones (in Carrier and Wei, arXiv:cond-mat/0403409), while its gaps are usually too narrow, and its spin splittings have had only one test against measurement (Sakano et al., arXiv:1205.3005)."}, "notes": ["The bands, and so the gap, were made self-consistent with spin–orbit coupling, with no atom moved.", "Coordinates of k are in the reciprocal axes of the conventional cell."], "caution": "The crystal's structure or ground state is in some doubt; see the notes after the results.", "structure": {"cell": {"a": 14.855, "c": 18.418}, "sites": [["Si", "6a", 0, 0, 0], ["Si", "18b", 0.0089, 0.2475, 0.3937], ["Si", "18b", 0.0583, 0.4876, 0.7486], ["Si", "18b", 0.0887, 0.1819, 0.4748], ["Si", "18b", 0.1063, 0.5477, 0.366], ["Si", "18b", 0.1531, 0.4189, 0.3789], ["Si", "18b", 0.1765, 0.4875, 0.947], ["Te", "6a", 0, 0, 0.1409], ["Te", "6a", 0, 0, 0.3292], ["Te", "18b", 0.0868, 0.4113, 0.5638], ["Te", "18b", 0.2028, 0.4182, 0.7474]], "relaxed_in": "r²SCAN", "starting_structure": "a calculated one from the Alexandria database"}, "values": {"r²SCAN_gap_without_the_coupling_eV": 1.12, "r²SCAN_gap_with_the_coupling_eV": 1.03, "valence_top_at": "near k = (0, 0, 0.13)", "conduction_bottom_at": "Γ", "valence_spin_splitting_meV": 15, "valence_spin_splitting_coefficient_α_eV_Å": 0.2, "conduction_spin_splitting_meV": 0, "conduction_spin_splitting_coefficient_α_eV_Å": 0.12}, "ground_state": {"method": "r²SCAN", "program": "dft", "energy_above_hull_meV_per_atom": 109, "magnetic_order": "none"}, "notes_on_the_results": {"notes": ["Without the coupling, neither edge is a threefold level that lies clear of the other bands, so no split-off energy is given.", "Spins at the valence edge: the band's two branches lie 15 meV apart. The edge lies 0.043 Å⁻¹ from Γ, where time reversal makes them meet, and 3.6 meV higher than the band there. Near Γ they part by 2αk, with a linear coefficient α of 0.20 eV Å along [0 0 1] and next to nothing across it. The two branches carry next to no spin.", "Spins at the conduction edge: the band's two branches lie within 1 meV of each other. Near Γ they part by 2αk, with a linear coefficient α of 0.12 eV Å across [0 0 1] and next to nothing along it. The spins circle round the point at right angles to k, in Rashba's pattern. Their component along any one axis makes up at most 50% of their squared length, with each direction of k weighted by its splitting squared. Rashba's pattern makes up 100% of the spins' squared length, with the same weights.", "The remaining notes are on the crystal's structure and ground state.", "Without spin–orbit coupling, a narrow gap in r²SCAN of a compound of Sb, Te, Hg or Tl can be too wide as well as too narrow."]}, "run_times": {"this_property": ["r²SCAN+SOC single point with band energies (54 atoms, 3×3×3 k-mesh, with a search for the band edges over many further k-points): 5.8 min on 16 vCPUs (AMD EPYC)."]}}